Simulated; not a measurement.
{"formula": "FeAl6", "space_group": "Cmcm", "property": "Bader charges", "method": {"name": "r²SCAN, with Bader's analysis of the density", "program": "our DFT code", "known_error": "In our tests on over 100 crystals, our DFT code's and VASP's mean charges of an element differed by 0.01 e in the median, and by about 0.3 e at most, in perchlorates, where our DFT code's match a calculation with all the electrons."}, "notes": ["Sites are numbered by element in the order of the structure's list, and are given only where an element's atoms differ by 0.05 e or more.", "A Bader charge is not an oxidation state: in a salt it's usually smaller, and in an alloy it also counts how the atoms share the space.", "Our own script averages the atoms' charges, and gives any maximum of the density on a bond between two like atoms of a non-metal or metalloid to those atoms.", "Electrons between the atoms, as in an electride, count as an atom's unless the density has a maximum there.", "The remaining notes are on the crystal's structure and ground state.", "r²SCAN puts the magnetic metals Cr, Fe and Co too low in energy beside many of their compounds, so one that has been made can seem unstable, most of all where that element is among its competing phases."], "structure": {"cell": {"a": 7.378, "b": 6.392, "c": 8.706}, "sites": [["Fe", "4c", 0, 0.0388, 0.25], ["Al", "8e", 0.1767, 0, 0], ["Al", "8f", 0, 0.353, 0.0988], ["Al", "8g", 0.1819, 0.7088, 0.25]], "relaxed_in": "r²SCAN", "starting_structure": "a calculated one from the Materials Project"}, "values": {"mean_charges_e": {"Fe": -4.81, "Al": 0.8}, "charges_of_unlike_sites_e": {"Al1": 0.76, "Al2": 0.59, "Al3": 1.05}, "mean_basin_volumes_Å3": {"Fe": 31.4, "Al": 11.9}}, "ground_state": {"method": "r²SCAN", "program": "our DFT code", "energy_above_hull_meV_per_atom": 6, "magnetic_order": "none"}, "run_times": {"this_property": ["Our DFT code, r²SCAN single point with Bader charges (14 atoms, 500 k-points): 23 s on 16 vCPUs (AMD EPYC)."]}}